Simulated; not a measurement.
{"property": "core-level binding energies and their shifts (XPS)", "surface": "Mo(110), with half a layer of O in threefold hollows (2×1)", "species": "N2O (nitrous oxide), after a reaction on the surface. It is split into N2 (bonded to the surface's Mo) and O (bonded to the surface's Mo). Within the adsorbate 1 N–O bond opened.", "structure_from": "r²SCAN+rVV10 in our DFT code relaxed it, after a search with a learned potential. That search was for the whole adsorbate and met this product on the way, so other products may lie lower, and the barrier to it wasn't calculated. In that functional it lies at -4.60 eV from the clean slab and the free adsorbate.", "series": ["Core levels of the products of the adsorption of oxidants on Mo(110), with half a layer of O in threefold hollows (2×1), changing the oxidant", "Core levels of the products of the adsorption of N2O on metals with adsorbed O, changing the metal, with its usual cover of O", "Core levels of the products of the adsorption of N2O on the metals, nitrides and oxides that meet in selective deposition, changing the surface"], "slab": "The slab was cut from the bulk crystal, with 4 atomic layers. The lowest 2 are held at the bulk's places. Here its cell has 64 Mo, 9 O and 2 N in all, on 1.12 nm², which makes 0.89 of the added species per nm². The pattern of O is borrowed from W(110).", "definition": "A binding energy is the energy that takes one electron out of that atom's core shell, with the other electrons relaxed and the nuclei held, as in the main line of an X-ray photoelectron spectrum (XPS). It counts from the Fermi level. For a shift from a gas, the clean face's work function is added. A shift is this line less the other, so that a positive one is a higher binding energy. Its initial-state part is the change in the depth of the shell's Kohn–Sham level without a hole, and its final-state part is the rest, which is negative where the hole is better screened. Satellites, multiplets and vibrations are left out.", "method": "Plane-wave PAW DFT in VASP 6.6.1, in r²SCAN, RPBE and PBEsol, all on that one structure, with a cutoff of 450 eV, real-space projectors, Gaussian smearing of 0.15 eV, a Γ-centred 3×3 mesh, and the Coulomb kernel cut off across the vacuum. The PAW files are Mo_sv, O and N_GW. Each energy is the difference of two self-consistent total energies, with and without the hole (ΔSCF). The hole is spherical and has no spin, and the rest of the core is frozen. The runs have no spin. The electron goes to the Fermi level. Our own classical correction, for a charge and its mirror image with the calculated dipole, takes out the repulsion of the hole's periodic images. Charges are Bader's, from critic2, and count the hole's own. They're only a rough guide to a shift, since a hole makes its atom's basin swell, and the border between two atoms of one element moves easily. So a species' gain of Bader electrons overstates what the hole draws from the slab, most of all where its atom is bonded to the surface. A bond here is a distance within about 0.4 Å of the sum of two covalent radii.", "scale": "The calculation gives only differences, so each functional is made to match one measured line of each element, which no shift depends on: O 1s at 539.9 eV in H2O gas (as given by Ozaki et al., 2016); N 1s at 405.52 eV in NH3 gas (as given by Jana and Herbert, 2023); Mo 3d5/2 at 227.9 eV from the Fermi level in molybdenum (as given by the X-Ray Data Booklet).", "known_errors": "Our lab check was on faces of metals, clean and with atoms or small molecules. r²SCAN missed 19 measured shifts of the substrate's own top atoms by 0.07 eV on average, or 20% of their mean size (RPBE by 0.06 eV and PBEsol by 0.06 eV), and by 0.1 at most, and had the right sign in 15 of the 15 of 0.2 eV or more. It missed 34 binding energies by 0.20 eV on average, or 0.05% (RPBE by 0.26 eV and PBEsol by 0.27 eV), and by 0.7 at most. In a change of those from one species or surface to another it missed by 0.29 eV, or 23% of the changes' mean size. That met our own marks. On the molecules by which we chose the PAW files, r²SCAN's shifts differed on average from those of all-electron PySCF, whose whole core relaxes, by 0.03 eV for O (2%; 8 molecules; 0.05 eV in the final-state part alone), 0.04 eV for N (1%; 8 molecules; 0.02 eV in the final-state part alone) and 0.17 eV for Mo (3%; 4 molecules; 0.04 eV in the final-state part alone). In tests on Al, Cu or Ru, a line moved by 0.02 eV on average and 0.07 at most with the holes twice as far apart, at the same coverage (6 holes, in PBEsol); by 0.01 eV on average and 0.02 at most with a finer k-mesh (6 holes, in PBEsol); by 0.04 eV on average and 0.14 at most with a cutoff of 600 eV and exact projectors (6 holes, in r²SCAN). At the top of a tall species the holes' distance moved one by 0.11 eV. No thicker slab of a metal was tested. No shift of a surface species from a free molecule was checked against measurements, and such a one also has the error of the face's vacuum level. The lines are for this coverage, and include the field of the species in the other cells. In three PBEsol tests outside metals, a quarter of the coverage moved a line by 0.14 to 0.37 eV, or 14 to 27% of the species' change to the vacuum level. A line also depends on its structure: bonds 0.02 Å shorter moved one molecule's Hf 4f by 0.22 eV.", "substrate": {"about": "Its own lines are of a hole in a supercell of 64 atoms of the bulk crystal, at the slab's calculated lattice. The scales' crystals have lattices of their own, so even a pure metal's line can differ a little from the one that sets its scale.", "binding_energy_eV": {"Mo 3d5/2": {"r²SCAN": 227.9, "RPBE": 227.9, "PBEsol": 227.9}}, "clean_face's_work_function_eV": {"r²SCAN": 5.09, "RPBE": 4.9, "PBEsol": 5.16}, "work_function_with_the_species_in_r²SCAN_eV": 5.26}, "lines": [{"line": "O 1s", "atom": "O1", "which_is": "O, bonded to 3 Mo of the surface", "atoms_like_it_with_itself": 1, "bond_lengths_ang": {"surface Mo": [2.0, 2.04, 2.06]}, "height_over_the_clean_face's_outermost_heavy_atom_ang": 0.0, "binding_energy_eV": {"r²SCAN": 530.05, "RPBE": 530.13, "PBEsol": 530.34}, "shifts": [{"from": "free N2O's O bonded to N", "eV": {"r²SCAN": -6.66, "RPBE": -6.61, "PBEsol": -6.33}, "initial-state_part_in_r²SCAN_eV": -1.43, "final-state_part_in_r²SCAN_eV": -5.23}], "in_r²SCAN": {"bader_charge_without_and_with_the_hole_e": [-1.04, -0.74], "species'_gain_of_bader_electrons_with_the_hole": 0.7, "correction_for_the_hole's_images_already_included_eV": 0.0}}, {"line": "N 1s", "atom": "N2", "which_is": "N in N2, bonded to N, and to Mo of the surface", "atoms_like_it_with_itself": 1, "bond_lengths_ang": {"N": [1.11], "surface Mo": [2.15]}, "height_over_the_clean_face's_outermost_heavy_atom_ang": 1.0, "binding_energy_eV": {"r²SCAN": 400.26, "RPBE": 400.05, "PBEsol": 400.23}, "shifts": [{"from": "free N2O's N bonded to N", "eV": {"r²SCAN": -3.16, "RPBE": -3.32, "PBEsol": -3.08}, "initial-state_part_in_r²SCAN_eV": 1.41, "final-state_part_in_r²SCAN_eV": -4.57}], "in_r²SCAN": {"bader_charge_without_and_with_the_hole_e": [-0.52, -0.86], "species'_gain_of_bader_electrons_with_the_hole": 0.95, "correction_for_the_hole's_images_already_included_eV": 0.0}}, {"line": "N 1s", "atom": "N3", "which_is": "N in N2, bonded to N", "atoms_like_it_with_itself": 1, "bond_lengths_ang": {"N": [1.11]}, "height_over_the_clean_face's_outermost_heavy_atom_ang": 2.1, "binding_energy_eV": {"r²SCAN": 398.99, "RPBE": 398.84, "PBEsol": 398.95}, "shifts": [{"from": "free N2O's N bonded to N", "eV": {"r²SCAN": -4.43, "RPBE": -4.53, "PBEsol": -4.36}, "initial-state_part_in_r²SCAN_eV": 0.83, "final-state_part_in_r²SCAN_eV": -5.26}], "in_r²SCAN": {"bader_charge_without_and_with_the_hole_e": [0.33, -0.61], "species'_gain_of_bader_electrons_with_the_hole": 1.05, "correction_for_the_hole's_images_already_included_eV": 0.0}}, {"line": "Mo 3d5/2", "atom": "Mo4", "which_is": "surface Mo bonded to O and 10 Mo, and to O of the species", "atoms_like_it_with_itself": 2, "bond_lengths_ang": {"O": [2.05], "Mo": "2.62 to 3.16", "species O": [2.0]}, "height_over_the_clean_face's_outermost_heavy_atom_ang": -1.2, "binding_energy_eV": {"r²SCAN": 228.27, "RPBE": 228.22, "PBEsol": 228.22}, "shifts": [{"from": "the substrate's own line", "eV": {"r²SCAN": 0.37, "RPBE": 0.32, "PBEsol": 0.32}, "initial-state_part_in_r²SCAN_eV": 0.45, "final-state_part_in_r²SCAN_eV": -0.08}], "in_r²SCAN": {"bader_charge_without_and_with_the_hole_e": [0.72, 0.26], "correction_for_the_hole's_images_already_included_eV": 0.0}}, {"line": "Mo 3d5/2", "atom": "Mo5", "which_is": "surface Mo bonded to O and 10 Mo, and to N of the species", "atoms_like_it_with_itself": 1, "bond_lengths_ang": {"O": [2.11], "Mo": "2.62 to 3.28", "species N": [2.15]}, "height_over_the_clean_face's_outermost_heavy_atom_ang": -1.0, "binding_energy_eV": {"r²SCAN": 228.05, "RPBE": 228.02, "PBEsol": 228.03}, "shifts": [{"from": "the substrate's own line", "eV": {"r²SCAN": 0.16, "RPBE": 0.12, "PBEsol": 0.13}, "initial-state_part_in_r²SCAN_eV": 0.29, "final-state_part_in_r²SCAN_eV": -0.13}], "in_r²SCAN": {"bader_charge_without_and_with_the_hole_e": [0.52, 0.09], "correction_for_the_hole's_images_already_included_eV": 0.0}}, {"line": "Mo 3d5/2", "atom": "Mo6", "which_is": "surface Mo bonded to 2 O and 10 Mo, and to O of the species", "atoms_like_it_with_itself": 1, "bond_lengths_ang": {"O": [2.04, 2.06], "Mo": "2.66 to 3.18", "species O": [2.04]}, "height_over_the_clean_face's_outermost_heavy_atom_ang": -1.1, "binding_energy_eV": {"r²SCAN": 228.64, "RPBE": 228.56, "PBEsol": 228.55}, "shifts": [{"from": "the substrate's own line", "eV": {"r²SCAN": 0.74, "RPBE": 0.66, "PBEsol": 0.65}, "initial-state_part_in_r²SCAN_eV": 0.83, "final-state_part_in_r²SCAN_eV": -0.09}], "in_r²SCAN": {"bader_charge_without_and_with_the_hole_e": [0.95, 0.49], "correction_for_the_hole's_images_already_included_eV": 0.0}}], "agreement_of_the_functionals": {"shifts_whose_sign_they_agree_on": 6, "shifts_whose_sign_they_disagree_on": 0, "their_mean_span": "0.15 eV, or 6% of the shifts' mean size"}, "clean_face's_top_atoms'_binding_energies_in_r²SCAN_eV": ["O bonded to 3 Mo, 0.0 Å deep: 530.12", "Mo bonded to 2 O and 10 Mo, 1.1 Å deep: 228.29", "Mo bonded to O and 10 Mo, 1.2 Å deep: 228.05", "Mo bonded to 14 Mo, 3.4 Å deep: 228.01"], "structure": {"about": "In Å, with z along the outward normal. The atoms with lines are numbered, and the rest of the species and the slab's nearest atoms follow.", "cell_ang": [[10.891, 0.0, 0.0], [-3.63, 10.268, 0.0], [0.0, 0.0, 20.0]], "atoms": ["O1 0.00 0.00 0.00", "N2 1.46 -3.59 0.97", "N3 1.19 -3.62 2.04", "Mo4 1.27 -0.96 -1.20", "Mo5 2.09 -3.45 -1.08", "Mo6 -1.39 -0.98 -1.12", "O -1.92 -2.63 -0.04", "O 2.71 -0.08 -0.04", "Mo 0.23 1.69 -1.16", "O -2.84 0.00 -0.04", "O 3.70 -2.59 -0.01", "Mo -0.54 -3.56 -1.20", "Mo 2.22 0.32 -3.36", "Mo 0.41 -2.26 -3.41", "Mo -0.51 0.32 -3.40", "Mo -2.37 1.62 -1.20", "Mo -2.33 -2.26 -3.40", "Mo 1.32 -4.80 -3.41", "Mo 3.03 -6.08 -1.21", "Mo 4.07 -1.01 -1.20", "Mo -4.20 -0.88 -1.24", "Mo 3.15 -2.25 -3.40", "Mo 4.98 -3.58 -1.18", "O 1.75 2.51 -0.03", "O 4.41 -5.21 -0.05", "Mo 3.14 1.55 -1.17", "O -1.03 -5.18 -0.05", "Mo -3.34 -3.45 -1.25", "Mo 0.40 -6.12 -1.17", "Mo -3.23 0.31 -3.38"]}, "run_times": ["the ground state of a slab in VASP, in PBEsol and then RPBE and then r²SCAN (75 atoms): 2,314 s on 16 vCPUs (AMD EPYC).", "a core hole of a slab in VASP, in PBEsol and then RPBE and then r²SCAN, 6 runs (75 atoms): 1,891 to 3,680 s each on 16 vCPUs (AMD EPYC, Intel Xeon)."]}